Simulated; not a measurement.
{"formula": "V3FeRu2", "space_group": "P4/mmm", "property": "Bader charges", "method": {"name": "r²SCAN, with Bader's analysis of the density", "program": "our DFT code", "known_error": "In our tests on over 100 crystals, our DFT code's and VASP's mean charges of an element differed by 0.01 e in the median, and by about 0.3 e at most, in perchlorates, where our DFT code's match a calculation with all the electrons."}, "notes": ["Sites are numbered by element in the order of the structure's list, and are given only where an element's atoms differ by 0.05 e or more.", "A Bader charge is not an oxidation state: in a salt it's usually smaller, and in an alloy it also counts how the atoms share the space.", "Our own script averages the atoms' charges, and gives any maximum of the density on a bond between two like atoms of a non-metal or metalloid to those atoms.", "Electrons between the atoms, as in an electride, count as an atom's unless the density has a maximum there.", "The remaining notes are on the crystal's structure and ground state.", "r²SCAN puts the magnetic metals Cr, Fe and Co too low in energy beside many of their compounds, so one that has been made can seem unstable, most of all where that element is among its competing phases.", "r²SCAN can give a metal moments that are too large, or that the real one lacks, and can choose the wrong order."], "structure": {"cell": {"a": 2.962, "c": 8.902}, "sites": [["V", "1a", 0, 0, 0], ["V", "2g", 0, 0, 0.3418], ["Fe", "1d", 0.5, 0.5, 0.5], ["Ru", "2h", 0.5, 0.5, 0.1737]], "relaxed_in": "r²SCAN", "starting_structure": "a calculated one from the Alexandria database"}, "values": {"mean_charges_e": {"V": 1.0, "Fe": -0.65, "Ru": -1.17}, "charges_of_unlike_sites_e": {"V1": 1.1, "V2": 0.95}, "mean_basin_volumes_Å3": {"V": 9.7, "Fe": 13.6, "Ru": 17.7}}, "ground_state": {"method": "r²SCAN", "program": "our DFT code", "energy_above_hull_meV_per_atom": 76, "magnetic_order": "ferrimagnetic"}, "run_times": {"this_property": ["Our DFT code, r²SCAN single point with Bader charges (6 atoms, 1,152 k-points, spin-polarised): 2.2 min on 4 vCPUs (Intel Xeon)."]}}